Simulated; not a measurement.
{"material": "amorphous SiO₂/largely crystalline HfO₂ with an oxide layer of Dy, at 3.6×10¹⁴ cations/cm²", "family": "thinner and thicker dipole layers between amorphous silica and largely crystalline hafnia", "design": {"dopant": "Dy", "codopant": null, "share": 50, "cations": 4}, "added_cations_1e14_per_cm2": {"Dy": 3.63}, "method": "Learned potentials made this structure. NEP89 quenched the two films, and PET-MAD relaxed them, and then, with every mass set to 25 u, melted the middle of the stack at 5000 K, held it at 3200 K for 4.5 ps, cooled it to 1400 K in 9 ps and then to 100 K, and relaxed it. r²SCAN in our DFT code at 500 eV (PAW, Γ point, dipole correction) then relaxed it for up to 12 steps, towards 0.12 eV/Å. Atoms tagged 0 stayed where the potentials put them, and those tagged 2 moved as one body. The undoped stacks' and crystalline oxides' values were calculated beforehand in our DFT code, with the same PAW files. A threshold shift is the vacuum step of a blank, which is the same stack with a layer of HfO₂, less this stack's. The learned potential is poor for open 4f shells, so it melted Y in place of Dy, and only the DFT relaxation tells the two apart. There Dy is trivalent, with its 4f electrons held in the core, so their levels are left out of the gap. The blank's layer has as many cations as this one. What HSE06 adds to the blank is taken from a blank with eight. No cell was tested for whether bonds still join the silica to the hafnia.", "check_against_measurements": "At this dose the method failed its check. With La, Al and Y, mean shifts from the blank were 0.165 V off, where predicting no shift gives 0.166, though the three came out in the measured order. From the stack with no layer, which wasn't the check's zero, they were 0.05 V off. The measured values were interpolated or scaled from other doses, and the other elements and quantities are unchecked at this one. Measured with Dy alone, in other stacks: about −0.25 V from a 1 nm cap, of which an unknown share reached the interface (Van Elshocht et al., Journal of Vacuum Science and Technology B 27, 209, 2009).", "limits": "There is no silicon channel, gate metal or fixed charge, and the layer was put at the interface by hand. The potentials have no explicit long-range electrostatics. PET-MAD's energies favour large dipoles more than r²SCAN's do, so it probably exaggerates differences between layers. The slab's free faces can set its gap. The melt's height is fixed by an assumed volume for each oxide, which the added thickness mostly repeats.", "note": "This is one small glass. Its step scatters from glass to glass by 0.6 to 1.2 V, depending on the layer, so only the mean of many is a prediction. A state's shares are as our DFT code divides it among the atoms, and another division would give other shares.", "caution": "Some of these results are doubtful; see the notes after them.", "zero_of_the_shifts": "The blank only adds HfO₂ to HfO₂, which should shift nothing, yet its vacuum step lies 0.21 ± 0.05 V from that of the stack with no layer, for an unknown cause. So the zero of these shifts is unsure by about that much, and those from the blank were mostly more negative than the measured ones. This layer's mean shift is negative from the blank and positive from the stack with no layer, so the calculation doesn't show which way it moves a threshold.", "threshold_shift_of_all_cells_V": {"mean": -0.096, "standard_error": 0.072, "cells": 127, "mean_from_the_stack_with_no_layer": 0.116}, "r2SCAN": {"vacuum_step_hafnia_less_silica_eV": -1.843, "slab_gap_eV": 3.952, "highest_filled_state_shares": {"Si": 0.04, "O": 0.95, "Hf": 0.0, "Dy": 0.02}, "lowest_empty_state_shares": {"Si": 0.02, "O": 0.44, "Hf": 0.53, "Dy": 0.01}, "threshold_shift_V": 0.776, "largest_force_left_eV_per_angstrom": 1.193, "dopants": {"Dy": {"effective_coordination_number": 5.42, "oxygen_bond_angstrom": 2.268, "share_of_its_oxygens_on_Si": 0.83, "share_of_its_oxygens_on_Hf": 0.57}}, "Si_O_Si_bridges": 37, "oxygens_on_one_Si": 22, "O_O_bonds": 0}, "structure_from_the_learned_potentials": {"cell_angstrom": [10.5, 10.5, 28.0], "elements": "Si Si Si O O Si O Si O O O O O Si O Si O Si O O O Si O O Si O O O O O Si Si Si O Si Si O Si O O O O Si O Si O O O O O Si Si O O O Si Si O O O Si O O Si O O O O O O O O Hf O O O Hf O O O O O O O O O O O Hf Hf O O O O Hf O Hf Hf Hf Hf Hf O O O O Hf O Hf O Hf Hf O O O O Hf O O Hf O Hf Hf Hf O O Hf Hf O Hf Hf O O O O Hf O O O O O O O O O Dy O Dy Dy O O O O Dy O", "tags": "1000001001111010101000100000111111001100000110100011111111101111011010001222122122122221111112211121212112121222112111222112211122122121112212211111111111", "positions_angstrom": [[3.79, 7.651, 16.467], [4.351, 6.326, 9.049], [2.448, 8.462, 8.2], [2.838, 4.144, 6.36], [7.627, 9.33, 5.502], [5.653, 1.527, 7.949], [5.042, 0.847, 9.303], [7.677, 0.293, 6.197], [6.146, 0.677, 6.63], [9.263, 2.964, 12.944], [5.683, 4.393, 14.178], [3.999, 6.263, 10.685], [3.236, 7.513, 14.954], [7.079, 5.138, 6.302], [1.408, 8.707, 12.101], [1.261, 4.443, 6.61], [2.072, 4.636, 10.522], [0.442, 7.311, 6.551], [4.491, 9.204, 10.892], [1.574, 8.473, 6.817], [0.241, 3.421, 5.809], [9.214, 2.897, 6.125], [8.706, 5.661, 12.466], [8.537, 1.519, 5.466], [8.112, 7.9, 6.132], [5.745, 7.101, 8.891], [7.882, 7.853, 7.753], [10.353, 6.924, 8.002], [10.098, 4.145, 10.807], [1.089, 2.263, 9.979], [0.128, 7.631, 9.437], [1.39, 1.346, 11.311], [8.977, 6.892, 11.424], [10.379, 6.586, 10.639], [7.291, 6.694, 8.742], [4.309, 4.074, 7.039], [0.068, 0.349, 11.723], [10.494, 9.216, 11.562], [3.362, 9.729, 8.548], [4.557, 2.524, 7.351], [8.149, 4.062, 5.741], [8.451, 0.153, 7.614], [8.473, 1.536, 8.483], [9.936, 8.998, 9.984], [3.929, 10.352, 9.948], [7.405, 5.312, 7.894], [1.646, 8.113, 9.528], [3.285, 7.091, 8.114], [7.002, 2.208, 8.553], [9.685, 7.836, 5.698], [5.06, 3.288, 13.103], [9.781, 4.392, 12.395], [7.879, 6.794, 10.239], [0.382, 4.768, 13.582], [6.244, 2.686, 12.249], [0.859, 9.639, 15.348], [6.309, 8.99, 13.313], [8.832, 1.318, 10.0], [10.059, 0.117, 14.951], [4.376, 4.826, 8.473], [3.102, 5.19, 11.585], [4.662, 2.105, 14.258], [4.837, 9.691, 13.772], [0.868, 3.856, 9.793], [0.984, 4.418, 8.23], [2.733, 0.563, 10.828], [3.902, 3.951, 12.228], [9.368, 2.627, 7.723], [0.696, 8.138, 14.816], [7.318, 6.586, 5.568], [1.026, 5.926, 5.972], [5.529, 4.662, 6.113], [9.968, 9.84, 18.392], [3.794, 6.378, 20.712], [6.281, 1.132, 22.471], [3.794, 9.878, 20.713], [8.996, 4.708, 17.041], [6.324, 6.378, 20.514], [1.076, 6.374, 20.535], [5.544, 8.123, 18.822], [6.28, 4.629, 22.468], [3.482, 1.124, 22.531], [5.387, 1.144, 18.819], [8.721, 8.126, 22.534], [1.036, 4.625, 22.491], [6.281, 8.134, 22.464], [9.051, 2.871, 20.719], [1.586, 2.139, 12.697], [5.965, 9.931, 18.045], [4.202, 0.35, 15.174], [2.637, 7.284, 17.547], [10.247, 4.639, 18.839], [2.567, 4.849, 15.531], [6.323, 9.885, 20.51], [2.333, 6.375, 22.114], [6.088, 0.459, 16.182], [1.494, 6.24, 14.625], [6.404, 3.001, 18.424], [10.168, 1.123, 21.014], [8.051, 10.358, 15.478], [7.574, 9.876, 22.099], [0.119, 5.982, 16.559], [1.078, 9.876, 20.533], [4.376, 9.212, 16.706], [2.544, 6.128, 12.79], [2.333, 2.874, 22.114], [7.586, 4.659, 18.601], [10.166, 4.623, 21.017], [5.022, 4.64, 18.784], [7.574, 6.376, 22.101], [2.333, 9.875, 22.115], [9.05, 9.874, 20.717], [10.261, 7.955, 18.926], [5.333, 3.224, 16.711], [6.326, 2.874, 20.511], [0.963, 2.937, 18.288], [2.62, 2.444, 17.263], [8.078, 9.912, 17.567], [7.574, 2.872, 22.1], [3.481, 8.125, 22.53], [4.912, 4.628, 20.995], [6.773, 2.903, 15.28], [6.294, 6.273, 18.327], [1.078, 2.869, 20.532], [3.796, 2.876, 20.715], [1.04, 6.366, 18.316], [3.554, 4.183, 17.068], [9.266, 8.272, 12.262], [4.911, 8.129, 20.993], [4.913, 1.128, 20.994], [2.215, 4.676, 18.473], [1.037, 8.127, 22.491], [8.72, 4.622, 22.532], [10.354, 1.231, 18.884], [10.167, 8.126, 21.016], [7.784, 1.431, 14.398], [10.435, 3.189, 16.576], [0.716, 9.658, 16.976], [1.037, 1.127, 22.491], [8.723, 1.122, 22.533], [7.21, 8.73, 14.739], [9.051, 6.375, 20.722], [3.48, 4.627, 22.529], [7.815, 2.611, 17.068], [7.932, 1.416, 11.881], [4.993, 6.48, 16.621], [0.36, 2.459, 14.386], [3.469, 8.178, 12.426], [2.222, 0.003, 15.003], [7.665, 6.506, 16.897], [7.118, 9.991, 12.42], [8.015, 4.49, 15.256], [6.701, 6.297, 14.804], [5.856, 7.464, 13.041]]}, "structure_after_r2SCAN": {"cell_angstrom": [10.5, 10.5, 28.0], "elements": "Si Si Si O O Si O Si O O O O O Si O Si O Si O O O Si O O Si O O O O O Si Si Si O Si Si O Si O O O O Si O Si O O O O O Si Si O O O Si Si O O O Si O O Si O O O O O O O O Hf O O O Hf O O O O O O O O O O O Hf Hf O O O O Hf O Hf Hf Hf Hf Hf O O O O Hf O Hf O Hf Hf O O O O Hf O O Hf O Hf Hf Hf O O Hf Hf O Hf Hf O O O O Hf O O O O O O O O O Dy O Dy Dy O O O O Dy O", "tags": "1000001001111010101000100000111111001100000110100011111111101111011010001222122122122221111112211121212112121222112111222112211122122121112212211111111111", "positions_angstrom": [[4.012, 7.352, 16.221], [4.351, 6.326, 9.049], [2.448, 8.462, 8.2], [2.838, 4.144, 6.36], [7.627, 9.33, 5.502], [5.653, 1.527, 7.949], [5.064, 0.821, 9.302], [7.677, 0.293, 6.197], [6.146, 0.677, 6.63], [9.17, 2.894, 12.585], [5.756, 4.108, 14.093], [4.0, 6.224, 10.648], [3.329, 7.264, 14.774], [7.079, 5.138, 6.302], [1.403, 8.707, 12.079], [1.261, 4.443, 6.61], [2.138, 4.44, 10.462], [0.442, 7.311, 6.551], [4.478, 9.207, 10.923], [1.574, 8.473, 6.817], [0.241, 3.421, 5.809], [9.214, 2.897, 6.125], [8.681, 5.622, 12.421], [8.537, 1.519, 5.466], [8.112, 7.9, 6.132], [5.745, 7.101, 8.891], [7.882, 7.853, 7.753], [10.353, 6.924, 8.002], [10.081, 4.216, 10.633], [0.978, 2.183, 9.899], [0.142, 7.626, 9.433], [1.368, 1.32, 11.238], [8.974, 6.879, 11.413], [10.394, 6.617, 10.663], [7.291, 6.694, 8.742], [4.309, 4.074, 7.039], [0.019, 0.331, 11.768], [10.496, 9.188, 11.55], [3.362, 9.729, 8.548], [4.557, 2.524, 7.351], [8.149, 4.062, 5.741], [8.451, 0.153, 7.614], [8.473, 1.536, 8.483], [9.961, 9.008, 9.969], [3.936, 10.334, 9.945], [7.405, 5.312, 7.894], [1.659, 8.097, 9.53], [3.285, 7.091, 8.114], [7.002, 2.208, 8.553], [9.685, 7.836, 5.698], [5.011, 3.046, 13.07], [9.754, 4.328, 12.224], [7.885, 6.801, 10.231], [0.348, 4.611, 13.395], [6.297, 2.189, 12.534], [1.041, 9.224, 15.047], [6.23, 8.685, 13.514], [8.845, 1.228, 9.972], [10.228, -0.319, 14.753], [4.376, 4.826, 8.473], [3.18, 5.046, 11.471], [4.332, 1.941, 14.134], [4.801, 9.462, 13.754], [0.867, 3.793, 9.728], [0.984, 4.418, 8.23], [2.707, 0.554, 10.757], [4.129, 3.835, 11.982], [9.368, 2.627, 7.723], [0.761, 7.733, 14.539], [7.318, 6.586, 5.568], [1.026, 5.926, 5.972], [5.529, 4.662, 6.113], [10.214, 9.411, 17.956], [4.103, 5.952, 20.334], [6.59, 0.705, 22.094], [4.103, 9.451, 20.336], [9.204, 4.307, 16.778], [6.632, 5.952, 20.137], [1.385, 5.948, 20.158], [5.872, 7.743, 18.464], [6.589, 4.203, 22.091], [3.79, 0.698, 22.154], [5.706, 0.721, 18.443], [9.03, 7.7, 22.157], [1.344, 4.198, 22.114], [6.59, 7.708, 22.087], [9.359, 2.445, 20.342], [1.57, 2.136, 12.59], [6.284, 9.533, 17.623], [4.171, 0.235, 15.142], [2.93, 6.92, 17.36], [10.538, 4.166, 18.489], [2.802, 4.543, 15.239], [6.632, 9.459, 20.133], [2.642, 5.949, 21.737], [6.36, 0.261, 15.749], [1.579, 5.879, 14.44], [6.686, 2.602, 18.074], [10.477, 0.696, 20.637], [8.189, 9.981, 14.972], [7.883, 9.45, 21.722], [0.345, 5.597, 16.299], [1.386, 9.45, 20.156], [4.582, 8.929, 16.489], [2.589, 5.944, 12.658], [2.641, 2.447, 21.737], [7.84, 4.279, 18.33], [10.474, 4.196, 20.64], [5.28, 4.222, 18.406], [7.882, 5.949, 21.724], [2.641, 9.449, 21.738], [9.359, 9.448, 20.34], [10.547, 7.545, 18.551], [5.618, 2.788, 16.387], [6.634, 2.448, 20.134], [1.258, 2.468, 17.88], [2.931, 1.908, 16.795], [8.345, 9.511, 17.109], [7.882, 2.446, 21.723], [3.79, 7.699, 22.153], [5.221, 4.201, 20.618], [7.033, 2.568, 14.934], [6.526, 5.878, 17.971], [1.387, 2.443, 20.155], [4.105, 2.45, 20.338], [1.35, 5.929, 18.013], [3.827, 3.718, 16.636], [9.24, 8.274, 12.235], [5.22, 7.703, 20.616], [5.222, 0.701, 20.617], [2.497, 4.181, 18.046], [1.346, 7.7, 22.114], [9.028, 4.196, 22.155], [10.649, 0.788, 18.495], [10.475, 7.699, 20.639], [8.416, 1.304, 14.198], [10.694, 2.804, 16.223], [1.099, 9.236, 16.674], [1.346, 0.701, 22.114], [9.032, 0.696, 22.156], [7.054, 8.23, 14.908], [9.36, 5.948, 20.345], [3.789, 4.2, 22.152], [8.12, 2.339, 16.732], [8.032, 1.126, 11.869], [5.228, 6.185, 16.295], [0.098, 2.053, 14.126], [3.424, 8.068, 12.428], [2.366, -0.426, 14.617], [7.931, 6.071, 16.587], [7.3, 9.808, 13.068], [8.282, 4.139, 14.917], [6.92, 5.942, 14.527], [5.918, 7.248, 12.872]]}, "notes_on_the_results": {"known_limit": "Where our DFT code holds a lanthanide's 4f shell in the core, it uses pslibrary's PAW files with an added f projector. That projector was set by agreement with VASP, so a repeat in VASP isn't wholly independent. "}, "run_times": ["melt and quench of 2 cells with the learned potential PET-MAD, 64 runs (154 atoms): 2,453 to 8,651 s each on 4 vCPUs (AMD EPYC, Intel Xeon).", "r²SCAN relaxation in our DFT code, 128 runs (154 atoms): 119 to 1,497 s each on 16 vCPUs (AMD EPYC, Intel Xeon).", "HSE06 single point in our DFT code, 4 runs (154 atoms): 420 to 805 s each on 16 vCPUs (AMD EPYC, Intel Xeon)."]}